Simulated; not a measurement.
{"material": "amorphous Al₈₆Zr₁₄ oxide", "family": "amorphous high-κ oxides", "design": {"base": "Al", "second": "Zr", "second_percent": 14, "third": null, "third_percent": 0, "fourth": null, "fourth_percent": 0, "nitrogen": 0}, "nominal_atomic_percent": {"Al": 33.46, "O": 61.09, "Zr": 5.45}, "method": "One cell of this glass, which learned potentials quenched from the melt and DFT then relaxed. One cell's values scatter about the glass's. Springs kept the hot anions from pairing. So fast a quench leaves more disorder than a real glass has, and the composition may really crystallise or unmix. VASP then calculated the cells in r²SCAN+rVV10 at one k-point, without spin. A cell counts as relaxed if no force is over 0.15 eV/Å. A learned potential proposes how the ions follow a strain or a field, and directions in which it slides are pinned. That can leave one cell's modulus a fifth too high. The moduli are Voigt's averages, an upper bound. Neighbours are counted within 1.32 times the cation's usual distance to its three nearest anions, and their means are over the cations. The mean bond length averages each kind of bond's median. The formation energy is from the elements' crystals and molecules, whose runs had their own cutoff and k-meshes, with no correction. The electrons' responses are plain r²SCAN's. The spectrum is of independent electrons on a finer mesh, with the empty bands raised by HSE06's shift. Tauc's line is fitted where α is 30,000 to 200,000 per cm, and no gap is given where it ends well below the cells' lowest transitions. The index is at 633 nm, from ε∞ in a finite field, with that spectrum's dispersion.", "check_against_measurements": {"summary": "Against measurements on dense films and bulk glasses of oxides and oxynitrides, this method's mean error, and its root-mean-square error in a change, were: density 1% low and 5% (45 cases); Young's modulus 18% low and 21% (29 cases); index 1% high and 3% (34 cases); dielectric constant κ 3% low and 37% (76 cases); Tauc gap 13% low and 23% (31 cases, and 1 with no value). Over amorphous materials of all sorts, they were 1% high and 2% for 50 bond lengths, and 1% high and 13% for 53 coordination numbers. No formation energy or thermal conductivity was compared.", "properties": {"density": {"bar": "met", "least_change_taken_as_resolved": "12%"}, "Young's modulus": {"bar": "missed, with an error in a change of 21% (23% among films), against a bar of 11% and 64% for predicting no change", "least_change_taken_as_resolved": "26%"}, "refractive index": {"bar": "missed, with an error in a change of 4.1% among films, against a bar of 3.5% and 19% for predicting no change", "least_change_taken_as_resolved": "7%"}, "dielectric constant κ": {"bar": "missed, with an error in a change of 37% (45% among films), against a bar of 15% and 90% for predicting no change", "least_change_taken_as_resolved": "57%"}, "Tauc gap": {"bar": "missed, with an error in a change of 23%, against a bar of 9% and 39% for predicting no change", "least_change_taken_as_resolved": "26%"}, "mean bond length": {"bar": "missed, with an error in a change of 2.7% among films, against a bar of 2% and 22% for predicting no change", "least_change_taken_as_resolved": "4%"}, "mean coordination number": {"bar": "missed, with an error in a change of 13% (15% among films), against a bar of 10% and 69% for predicting no change", "least_change_taken_as_resolved": "17%"}}}, "atoms_in_the_cell": {"Al": 34, "O": 61, "Zr": 5}, "density_g_per_cm3": 3.425, "youngs_modulus_gpa": 140.706, "mean_coordination": 4.667, "mean_bond_length_angstrom": 1.86, "formation_energy_ev_per_atom": -3.292, "bulk_modulus_gpa": 99.284, "shear_modulus_gpa": 55.668, "failures": [], "structure_from_the_learned_potential": {"cubic_cell_side_angstrom": 10.435, "positions_angstrom": {"Al": [[5.024, 9.96, 7.756], [8.257, 2.636, 5.612], [3.815, 3.276, 9.312], [1.178, 1.164, 0.97], [5.649, 1.1, 0.204], [5.895, 2.372, 3.21], [8.729, 7.319, 6.274], [1.574, 8.989, 3.928], [2.943, 0.346, 9.117], [2.838, 6.089, 4.074], [5.31, 2.57, 6.521], [0.516, 6.747, 2.499], [9.203, 8.657, 0.724], [3.511, 3.333, 1.692], [9.51, 4.605, 7.761], [9.707, 5.324, 4.779], [3.313, 6.177, 0.621], [7.968, 7.008, 2.908], [6.813, 5.352, 5.356], [7.925, 5.957, 10.09], [6.838, 10.037, 2.323], [4.016, 5.201, 6.791], [4.491, 8.868, 4.551], [3.085, 7.738, 8.35], [3.228, 1.295, 4.387], [7.08, 3.044, 8.873], [0.095, 7.225, 8.795], [1.85, 8.531, 0.632], [6.027, 7.159, 7.866], [7.605, 4.071, 1.489], [0.674, 2.027, 8.756], [9.618, 0.397, 3.665], [5.237, 5.639, 2.786], [8.634, 1.484, 0.673]], "O": [[6.644, 1.422, 1.947], [0.721, 0.651, 7.696], [9.374, 2.029, 4.327], [3.004, 9.911, 4.501], [8.488, 1.017, 6.41], [1.834, 2.685, 1.672], [9.821, 8.197, 7.507], [5.416, 3.127, 8.308], [2.406, 2.049, 9.137], [8.514, 10.213, 1.096], [9.543, 7.72, 2.18], [6.938, 8.237, 2.168], [5.273, 9.016, 6.129], [7.28, 1.6, 9.882], [1.768, 6.69, 1.277], [3.377, 7.794, 10.137], [4.913, 6.551, 1.33], [3.343, 4.518, 0.137], [2.797, 5.112, 5.52], [0.197, 9.793, 4.754], [4.509, 2.457, 0.451], [3.689, 2.119, 5.918], [6.519, 6.181, 3.844], [2.092, 10.31, 0.133], [9.737, 5.81, 6.525], [8.909, 2.932, 1.762], [8.081, 8.961, 6.089], [8.871, 6.889, 4.502], [6.082, 3.991, 2.456], [5.837, 0.894, 6.937], [5.567, 10.021, 3.756], [4.14, 2.175, 3.138], [3.161, 4.072, 7.777], [6.302, 6.276, 9.352], [4.122, 7.246, 4.038], [3.529, 4.922, 2.84], [5.89, 8.71, 8.662], [7.899, 5.791, 1.523], [1.664, 6.824, 8.274], [3.204, 9.462, 7.919], [10.271, 1.634, 10.234], [8.032, 7.782, 10.213], [4.326, 6.764, 7.481], [10.359, 5.147, 3.003], [1.68, 2.08, 4.455], [6.523, 2.211, 4.932], [8.185, 4.313, 4.952], [4.663, 0.584, 9.19], [0.416, 4.019, 5.067], [7.133, 6.533, 6.658], [5.43, 4.433, 6.005], [0.408, 3.435, 7.765], [9.456, 5.778, 9.119], [8.133, 3.456, 7.46], [0.253, 8.357, 10.187], [1.41, 7.159, 4.046], [8.025, 10.225, 3.688], [5.63, 9.889, 0.876], [0.158, 0.965, 2.365], [1.53, 9.068, 2.243], [7.57, 4.152, 10.137]], "Zr": [[9.872, 10.039, 6.653], [6.832, 10.328, 5.427], [0.272, 3.043, 3.145], [5.99, 8.008, 0.286], [1.902, 3.34, 6.192]]}}, "structure_relaxed_by_dft": {"cubic_cell_side_angstrom": 10.444, "positions_angstrom": {"Al": [[5.04, 9.974, 7.765], [8.266, 2.639, 5.599], [3.821, 3.286, 9.32], [1.183, 1.159, 0.98], [5.659, 1.106, 0.203], [5.897, 2.373, 3.208], [8.731, 7.329, 6.276], [1.566, 9.005, 3.938], [2.953, 0.345, 9.133], [2.838, 6.093, 4.077], [5.315, 2.573, 6.531], [0.517, 6.762, 2.513], [9.22, 8.663, 0.732], [3.517, 3.334, 1.692], [9.525, 4.606, 7.764], [9.715, 5.327, 4.785], [3.314, 6.183, 0.623], [7.973, 7.008, 2.912], [6.813, 5.355, 5.363], [7.939, 5.961, 10.099], [6.843, 10.046, 2.326], [4.011, 5.206, 6.795], [4.491, 8.88, 4.549], [3.091, 7.748, 8.355], [3.233, 1.295, 4.391], [7.089, 3.051, 8.877], [0.094, 7.231, 8.798], [1.852, 8.538, 0.638], [6.035, 7.157, 7.882], [7.609, 4.071, 1.484], [0.682, 2.027, 8.771], [9.625, 0.398, 3.669], [5.24, 5.641, 2.787], [8.649, 1.482, 0.675]], "O": [[6.649, 1.42, 1.946], [0.722, 0.649, 7.713], [9.38, 2.032, 4.317], [3.003, 9.92, 4.498], [8.493, 1.021, 6.397], [1.838, 2.686, 1.673], [9.804, 8.2, 7.524], [5.421, 3.131, 8.319], [2.415, 2.049, 9.155], [8.527, 10.219, 1.094], [9.547, 7.72, 2.182], [6.948, 8.244, 2.175], [5.271, 9.047, 6.126], [7.294, 1.605, 9.886], [1.779, 6.7, 1.297], [3.365, 7.798, 10.146], [4.914, 6.556, 1.331], [3.347, 4.525, 0.136], [2.796, 5.113, 5.519], [0.191, 9.807, 4.762], [4.519, 2.463, 0.45], [3.698, 2.117, 5.921], [6.519, 6.182, 3.847], [2.098, 10.314, 0.142], [9.741, 5.817, 6.53], [8.916, 2.937, 1.752], [8.085, 8.972, 6.083], [8.871, 6.891, 4.504], [6.085, 3.995, 2.455], [5.854, 0.904, 6.951], [5.569, 10.028, 3.748], [4.141, 2.178, 3.138], [3.163, 4.071, 7.781], [6.31, 6.283, 9.373], [4.121, 7.254, 4.048], [3.536, 4.923, 2.845], [5.905, 8.716, 8.665], [7.905, 5.793, 1.523], [1.662, 6.845, 8.251], [3.218, 9.47, 7.933], [10.288, 1.631, 10.252], [8.05, 7.785, 10.229], [4.333, 6.766, 7.493], [10.383, 5.157, 3.015], [1.684, 2.083, 4.461], [6.526, 2.216, 4.926], [8.187, 4.32, 4.953], [4.673, 0.581, 9.202], [0.399, 4.007, 5.083], [7.136, 6.536, 6.666], [5.431, 4.436, 6.013], [0.41, 3.435, 7.778], [9.469, 5.781, 9.124], [8.141, 3.461, 7.462], [0.257, 8.353, 10.201], [1.41, 7.174, 4.06], [8.031, 10.241, 3.689], [5.648, 9.9, 0.869], [0.158, 0.968, 2.371], [1.513, 9.075, 2.25], [7.577, 4.159, 10.141]], "Zr": [[9.87, 10.049, 6.67], [6.834, 10.341, 5.426], [0.276, 3.05, 3.145], [6.009, 8.014, 0.295], [1.902, 3.337, 6.192]]}}, "run_times": ["melt and quench on the learned potential PET-MAD-S 1.6 (with VASP's single points, to correct its pressure), 6 runs (100 to 103 atoms): 6,042 to 8,770 s each on 4 vCPUs (AMD EPYC).", "r²SCAN+rVV10 relaxation in VASP, 6 runs (100 to 103 atoms): 243 to 578 s each on 16 vCPUs (AMD EPYC).", "r²SCAN response to a field in VASP, 4 runs (100 to 103 atoms): 637 to 1,325 s each on 16 vCPUs (AMD EPYC, Intel Xeon).", "r²SCAN+rVV10 force constants in VASP, 4 runs (100 to 103 atoms): 499 to 830 s each on 16 vCPUs (AMD EPYC).", "r²SCAN+rVV10 elastic constants in VASP, 6 runs (100 to 103 atoms): 565 to 1,169 s each on 16 vCPUs (AMD EPYC).", "HSE06 levels in VASP, 4 runs (100 to 103 atoms): 94 to 162 s each on 16 vCPUs (AMD EPYC, Intel Xeon).", "r²SCAN optical spectrum in VASP, 4 runs (100 to 103 atoms): 427 to 541 s each on 16 vCPUs (AMD EPYC)."]}